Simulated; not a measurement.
{"formula": "Ti3Au2Al", "space_group": "P4/mmm", "property": "orbital make-up of the electronic states", "method": {"name": "r²SCAN, with Löwdin's projections of the states", "program": "our DFT code", "known_error": "In our tests on 61 crystals, our DFT code and VASP agreed within 0.05 eV on a centre and 1 point on a share nine times in ten, but another choice of orbitals often changes a share by 10 to 60% of itself, and typically moves a centre by 0.1 eV, or by 0.3 for an early metal's d and 0.7 for a metal's p."}, "notes": ["Our DFT code projects the states on free atoms' orbitals, made orthogonal by Löwdin's method, and our own script averages over energy, so counts and shares are approximate.", "A shell's centre is the mean energy of the middle 80% of its filled states, over all its element's atoms, and its marks are the means around their 10% and 90% points. Its count includes its share of the bonds, so a formally empty shell has one too.", "Energies are from the Fermi level, and states are counted down to −12 eV, or −17 for Ti 3d and Al 3p. A shell may have gaps between its marks, so its centre is a mean and needn't be a level. Weight in a distant band can pull a mark far out, and the centre too.", "Densities of states are of both spins, and are converged to about 5%, except beside narrow peaks and in dips. Those at the Fermi level are averaged over about 0.1 eV, so beside a steep edge they take in its tail.", "The rest of the states lies in shells that aren't named, such as most elements' outer s, or in no orbital, as between the atoms. Most metals' empty p shells aren't projected on, so their neighbours' counts and shares take in part of that weight.", "These states are calculated without spin–orbit coupling, which would split Au 5d.", "The remaining notes are on the crystal's structure and ground state.", "r²SCAN can give a metal moments that are too large, or that the real one lacks, and can choose the wrong order."], "values": {"filled_shells": {"Ti 3d": {"electrons_per_atom": 2.9, "centre_eV": -1.67, "lower_mark_eV": -5.3, "upper_mark_eV": -0.3}, "Au 5d": {"electrons_per_atom": 9.6, "centre_eV": -5.28, "lower_mark_eV": -6.5, "upper_mark_eV": -3.5}, "Al 3p": {"electrons_per_atom": 2.5, "centre_eV": -3.01, "lower_mark_eV": -6.5, "upper_mark_eV": -1.1}}, "states_at_the_fermi_level_per_eV_per_atom": 0.56, "mean_states_per_eV_per_atom_in_ranges_from_the_fermi_level": {"−1.5 to 0 eV": 0.78, "−0.3 to 0 eV": 0.65, "0 to 0.3 eV": 0.58, "0 to 1.5 eV": 0.91}, "shares_at_the_fermi_level_percent": {"Ti 3d": 75, "Au 5d": 7, "Al 3p": 4, "the rest": 14}, "states_at_the_fermi_level_per_eV_per_atom_of_its_element": {"Ti 3d": 0.84, "Au 5d": 0.12, "Al 3p": 0.13}}, "structure": {"cell": {"a": 2.891, "c": 11.965}, "sites": [["Ti", "1a", 0, 0, 0], ["Ti", "2g", 0, 0, 0.3352], ["Au", "2h", 0.5, 0.5, 0.1672], ["Al", "1d", 0.5, 0.5, 0.5]], "relaxed_in": "r²SCAN", "starting_structure": "a calculated one from the Alexandria database"}, "ground_state": {"method": "r²SCAN", "program": "our DFT code", "energy_above_hull_meV_per_atom": 64, "magnetic_order": "ferrimagnetic"}, "notes_on_the_results": {"notes": ["Within 1.5 eV of the Fermi level the density of states, per eV and atom and averaged over about 0.1 eV, is highest (1.26) at the upper end of that range. Within 1.5 eV of the Fermi level it is lowest (0.54) at +0.10 eV."]}, "run_times": {"this_property": ["Our DFT code, r²SCAN single point with density of states (6 atoms, 432 k-points, 3,174-point k-mesh for the density of states, spin-polarised): 43 s on 16 vCPUs (Intel Xeon)."]}}